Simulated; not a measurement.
{"formula": "Fe3NiPt4", "space_group": "Pmma", "property": "plasma frequency and Fermi velocity", "method": {"name": "r²SCAN", "program": "The DFT code and BoltzTraP2 26.3.1", "known_error": "In our tests on 28 metals, its plasma frequencies missed the measured ones by 13% in the median and were mostly too high, most of all in the magnets Fe and FeSn, at 1.7 and 2.6 times the measured."}, "notes": ["BoltzTraP2 interpolated the bands from 7667 irreducible k-points. The sums over the Fermi surface are at 300 K, without spin–orbit coupling. The plasma frequency is Drude's, unscreened. All electrons are taken to have one mean free path λ, which isn't calculated. Correlations that make electrons heavier are left out.", "These are the figures of the magnetic order that is given, and can change much with that order.", "The remaining notes are on the crystal's structure and ground state.", "r²SCAN puts the magnetic metals Cr, Fe and Co too low in energy beside many of their compounds, so one that has been made can seem unstable, most of all where that element is among its competing phases.", "r²SCAN can give a metal moments that are too large, or that the real one lacks, and can choose the wrong order."], "values": {"plasma_frequency_eV": 4.98, "rms_fermi_velocity_1e5_m_per_s": 5.37, "resistivity_times_mean_free_path_1e-16_ohm_m2": 15.1, "lowest_plasma_frequency_eV": 4.91, "highest_plasma_frequency_eV": 5.04, "resistivity_times_mean_free_path_along_best_axis_1e-16_ohm_m2": 14.1, "resistivity_times_mean_free_path_along_worst_axis_1e-16_ohm_m2": 16.3, "spin_polarisation_of_current_percent": 83}, "structure": {"cell": {"a": 8.7, "b": 5.483, "c": 4.6}, "sites": [["Fe", "2a", 0, 0, 0], ["Fe", "2e", 0.25, 0, 0.346], ["Fe", "2f", 0.25, 0.5, 0.3414], ["Ni", "2b", 0, 0.5, 0], ["Pt", "4h", 0, 0.2503, 0.5], ["Pt", "4k", 0.25, 0.2536, 0.8588]], "relaxed_in": "r²SCAN", "starting_structure": "a calculated one from the Alexandria database"}, "ground_state": {"method": "r²SCAN", "program": "dft", "energy_above_hull_meV_per_atom": 25, "magnetic_order": "ferromagnetic"}, "notes_on_the_results": {"notes": ["The plasma frequency is 5.04 eV along b, 4.99 along a and 4.91 along c, with a root mean square of 4.98.", "The resistivity times λ is 14.1 × 10⁻¹⁶ Ω m² along b, 15.0 along a and 16.3 along c, with a harmonic mean of 15.1.", "The mean plasma frequency is 4.77 eV for the majority spin and 1.43 eV for the minority spin, which add in squares. In these sums the two spins have 0.14 and 0.31 states per eV and atom, with root-mean-square velocities of 9.32 and 1.86 × 10⁵ m/s. With one relaxation time, the current's spin polarisation is 83%, in favour of the majority spin."]}, "run_times": {"this_property": ["r²SCAN single point with band energies, 63 runs (16 atoms, 432 k-points, spin-polarised): from 38 s (bands at 239 k-points) to 3.1 min (bands at 160 k-points) on 16 vCPUs, summing to 78 min.", "BoltzTraP2, band interpolation and Boltzmann transport, 5 runs (16 atoms): from 23 s (23 bands, 72 irreducible k-points) to 75 s (24 bands, 2,784 irreducible k-points) on 4 vCPUs (AMD EPYC), summing to 3.4 min.", "BoltzTraP2, band interpolation and Boltzmann transport (16 atoms, 24 bands, 7,667 irreducible k-points): 4.2 min on 32 vCPUs (AMD EPYC).", "Together these used 23 vCPU-hours."]}}